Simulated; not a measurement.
{"subject": "A step of wet etching: the Si–F bond of SiH₂(SiH₃)–F, attacked in water by H₃O⁺ (hydrolysis), with 3 further water molecules", "context": "The cluster is a free molecule that stands for one site of silicon after a halogen's etch, with no lattice to hold it. The etchant is met in acid baths. Clusters and etchants are crossed systematically, so this needn't be a workable etch, and one step's rate isn't a film's etch rate.", "cluster_smiles": "[SiH3][SiH2:1][F:2]", "etchant_smiles": "[OH3+:3]", "numbered_atoms": "1 is the centre, 2 leaves it, and 3 or an atom like it attacks. Protons on N, O, S and halogens are free to move, so the names are of the starting forms.", "total_charge": 1, "method": {"search": "A learned potential (OrbMol-v2), with a correction for the solvent that we fitted to DFT, searched at random for the complexes, intermediates and saddles, with protons passing directly or by way of the other molecules. It kept only paths on which the named etchant breaks the named bond, though a water may bind the centre too, and which leave the cluster's other bonds whole. So an attack by another of the molecules, on another bond or on a capping group may be faster. Most of that search ran on a quicker network that we taught to copy the potential, which then refined the lowest. All structures are closed shells, so no path by way of radicals, or of the solid's own electrons and holes, was searched.", "structures_and_vibrations": "B3LYP-D4 in PySCF, in a C-PCM continuum of water with SMD's radii (but at least 2 Å for metals), then converged the lowest candidates, followed each saddle downhill to both its ends by relaxations in short steps, and gave the vibrations, by differences of its forces. Its basis is def2-SVP on H to F, and def2-TZVP on heavier atoms without the main groups' f functions, with diffuse functions on N, chalcogens and halogens. Every structure, vibration and energy here is from DFT or beyond. ", "energies": "Final energies are single points by PySCF, in the def2-TZVPD basis with density fitting, in SMD's continuum of water at 25 °C, with SMD18's radii for Br and I and at least 2 Å for each metal. Elements past Kr have def2's scalar-relativistic core potentials, and there is no other relativity, no spin–orbit coupling and no counterpoise correction. The second continuum is C-PCM, with 1.2 times the van der Waals radii (1.32 Å for H, and at least 2.4 Å for metals) and no surface tensions. The values in a vacuum are on the same structures. There most ions with two or more negative charges don't bind their last electrons, which only the basis holds in. CCSD(T) is a composite estimate of its basis limit in a vacuum, with ωB97M-V's solvation energy added: Hartree–Fock in quadruple zeta, MP2's correlation extrapolated from triple and quadruple zeta (both by PySCF), and Psi4's DLPNO-CCSD(T) less its local MP2 in triple zeta, with its normal cut-offs, but for a tight one on pairs and looser ones on triples. The bases are jun-cc-pV(n+d)Z for H, B to F and Al to Cl, cc-pwCVnZ for the d block, and aug-cc-pwCVnZ less its highest diffuse shell for the heavier p block, with core potentials from Cu on. The d block's outer cores and the heavier p block's d shells are correlated, and other cores are frozen. On 14 small reactions of ours, the local approximation was 0.014 eV (0.6% of their mean size) from canonical CCSD(T) on average, and at most 0.04 eV (3%), and bound every complex a little too weakly.", "charges_and_bond_orders": "Charges, Wiberg's bond orders (both in intrinsic atomic orbitals) and frontier levels are ωB97M-V's in SMD. Atoms are numbered by their lines in that point's own structure, and angles are in degrees.", "free_energies": "A free energy adds to each method's energy the zero-point and thermal terms of a rigid rotor and harmonic oscillator, with Grimme's free-rotor entropy for soft modes, at 1 mol/L. Each state is the lowest arrangement that was found for it, with no symmetry number or entropy of conformers, so values are for one bond. Changes of conformer and of hydrogen bonds, the moves of protons away from an intermediate's centre or within the reactants' and products' complexes, and a metal's uptake of water are all taken to be fast.", "barriers_and_rates": "The barrier is the largest rise in free energy along the path, from the separate reactants, their complex, or any intermediate that is reached before that rise's top. B3LYP-D4, with estimated thermal terms, judges which minima off the path are so reached. But where such a minimum seemed deep enough to raise the barrier, and its way in lay within about 30 kJ/mol of that top, ωB97M-V at 25 °C settles it for all methods. Every method's barrier is along the path that is lowest by ωB97M-V, which needn't be its own lowest. Rates are Eyring's, with no tunnelling or recrossing. The continuum is that of pure water at 25 °C at every temperature, which is a rough stand-in for a hot or concentrated bath, and its own entropy is counted in the energy. Bringing molecules together costs a gas's entropy here, so a barrier from the separate reactants probably grows too fast with temperature, by roughly 15 kJ/mol in 100 K, and these rates give no reliable activation energy."}, "known_errors": "These calculations missed their check against measurements, in every method. On 31 measured rates of molecules in water, ωB97M-V's barriers are 13 kJ/mol (17%) off on average, which is over a hundredfold in rate. It orders 49 of 53 clearly different pairs of molecules' rates rightly, but its differences are about as far off as the measured ones are large. Against 19 etch rates of Si, Ge and their compounds, each taken as one site's barrier, it's 27 kJ/mol (30%) off, and orders only 16 of 21 clear pairs rightly, so it doesn't predict selectivities. Its 22 activation energies are 30 kJ/mol (51%) too low on average. No molecule tested an oxidation, fluoride's attack on Si, or any bond of Si or Ge but Si–O, and nothing tested HfO₂, ZrO₂, a low-k film or any III–V compound but AlN. H₃O⁺ has to stay beside the bond, and one of its own few waters attacks, so its barrier is probably higher than in a bath. Water's own path also runs in such a bath, so a barrier above water's doesn't mean that this etchant slows the step. In our own tests, three new searches in place of the one, with an earlier and less thorough way of following them up, moved 102 barriers by 4 kJ/mol (6%) on average, 13 of them by over 10, and by at most 26. Converging and vibrating the structures again in a triple-zeta basis on every atom moved 21 smaller cases' barriers by 1.2 kJ/mol (1.4%) on average, and by at most 4. The forces leave out the grid's response. Adding it, on a finer grid, moved 34 structures' free energies by 0.3 kJ/mol on average (0.4% of a typical barrier), and by at most 3.", "separate_reactants": {"about": "The zero of every level is the cluster alone at 1 mol/L, and the etchant together with its waters at 1 mol/L, each in the continuum.", "cluster": {"centre": "Si2", "centre's_charge": 0.93, "centre's_neighbours": [{"atoms": "Si2–F1", "group": "F, which leaves", "length_ang": 1.64, "bond_order": 0.6, "charge": -0.6, "hydrogen_bonds_accepted": 0}, {"atoms": "Si2–Si3", "group": "SiH₃", "length_ang": 2.348, "bond_order": 0.98, "charge": 0.37, "angle_from_the_leaving_atom": 109}, {"atoms": "Si2–H4", "group": "H", "length_ang": 1.483, "bond_order": 0.92, "charge": -0.16, "angle_from_the_leaving_atom": 106}, {"atoms": "Si2–H5", "group": "H", "length_ang": 1.483, "bond_order": 0.92, "charge": -0.16, "angle_from_the_leaving_atom": 106}], "highest_filled_eV": -10.294, "lowest_empty_eV": 0.876}, "etchant_with_its_waters": {"molecules": "H₃O⁺ + 3 H₂O", "highest_filled_eV": -12.24, "imaginary_modes_counted_as_real_per_cm": ["30i"]}}, "mechanism": "associative: the centre takes a new group, and the bond breaks afterwards", "lowest_path_found": [{"point": "the reactants' complex", "molecules": "Si₂H₅F + H₃O⁺ + 3 H₂O", "energy_without_thermal_terms_by_ωB97M-V_kJ_per_mol": -22.0, "centre": "Si2", "centre's_charge": 0.9, "centre's_neighbours": [{"atoms": "Si2–F3", "group": "F, which leaves", "length_ang": 1.654, "bond_order": 0.57, "charge": -0.61, "hydrogen_bonds_accepted": 0}, {"atoms": "Si2–Si1", "group": "SiH₃", "length_ang": 2.353, "bond_order": 0.98, "charge": 0.35, "angle_from_the_leaving_atom": 104}, {"atoms": "Si2–H11", "group": "H", "length_ang": 1.477, "bond_order": 0.92, "charge": -0.16, "angle_from_the_leaving_atom": 104}, {"atoms": "Si2–H12", "group": "H", "length_ang": 1.48, "bond_order": 0.92, "charge": -0.16, "angle_from_the_leaving_atom": 104}]}, {"point": "held point 1", "what": "No lower saddle was found for this part, in which Si2–O6 forms. In its place this is the structure relaxed with Si2–O6 held apart, from which DFT falls to the bonded side when it's let go.", "force_left_on_that_bond_eV_per_ang": 0.12, "free_energy_at_25_C_kJ_per_mol": {"ωB97M-V": 54.7, "PBE0-D3(BJ)": 55.8, "r²SCAN-D4": 55.8, "LC-ωPBE-D3(BJ)": 56.8, "CCSD(T)": 57.2, "ωB97M-V in C-PCM": 68.1}, "energy_without_thermal_terms_by_ωB97M-V_kJ_per_mol": -3.9, "centre": "Si2", "centre's_charge": 0.91, "centre's_neighbours": [{"atoms": "Si2–F3", "group": "F, which leaves", "length_ang": 1.645, "bond_order": 0.59, "charge": -0.6, "hydrogen_bonds_accepted": 0}, {"atoms": "Si2–Si1", "group": "SiH₃", "length_ang": 2.356, "bond_order": 0.97, "charge": 0.36, "angle_from_the_leaving_atom": 108}, {"atoms": "Si2–O6", "group": "OH₂", "length_ang": 3.366, "bond_order": 0.03, "charge": -0.83, "hydrogen_bonds_accepted": 0, "angle_from_the_leaving_atom": 175}, {"atoms": "Si2–H11", "group": "H", "length_ang": 1.481, "bond_order": 0.92, "charge": -0.16, "angle_from_the_leaving_atom": 105}, {"atoms": "Si2–H12", "group": "H", "length_ang": 1.481, "bond_order": 0.92, "charge": -0.16, "angle_from_the_leaving_atom": 105}], "other_imaginary_modes_counted_as_real_per_cm": ["18i"]}, {"point": "intermediate 1", "what": "an adduct", "molecules": "Si₂H₇OF + H₃O⁺ + 2 H₂O", "free_energy_at_25_C_kJ_per_mol": {"ωB97M-V": 46.1, "PBE0-D3(BJ)": 48.5, "r²SCAN-D4": 48.6, "LC-ωPBE-D3(BJ)": 49.1, "CCSD(T)": 52.9, "ωB97M-V in C-PCM": 58.5}, "energy_without_thermal_terms_by_ωB97M-V_kJ_per_mol": -17.1, "centre": "Si2", "centre's_charge": 0.9, "centre's_neighbours": [{"atoms": "Si2–F3", "group": "F, which leaves", "length_ang": 1.678, "bond_order": 0.53, "charge": -0.64, "hydrogen_bonds_accepted": 0}, {"atoms": "Si2–Si1", "group": "SiH₃", "length_ang": 2.349, "bond_order": 0.97, "charge": 0.35, "angle_from_the_leaving_atom": 102}, {"atoms": "Si2–O6", "group": "OH₂", "length_ang": 2.397, "bond_order": 0.18, "charge": -0.75, "hydrogen_bonds_accepted": 0, "angle_from_the_leaving_atom": 175}, {"atoms": "Si2–H11", "group": "H", "length_ang": 1.478, "bond_order": 0.92, "charge": -0.17, "angle_from_the_leaving_atom": 100}, {"atoms": "Si2–H12", "group": "H", "length_ang": 1.478, "bond_order": 0.92, "charge": -0.17, "angle_from_the_leaving_atom": 100}]}, {"point": "saddle 1", "what": "Between the two ends of its descents, Si2–F3 breaks and H14 moves from O4 to F3.", "unstable_mode_per_cm": "194i", "that_mode_mostly_changes": ["F3–H14", "O4–H14", "Si2–F3"], "free_energy_at_25_C_kJ_per_mol": {"ωB97M-V": 72.3, "PBE0-D3(BJ)": 71.3, "r²SCAN-D4": 70.8, "LC-ωPBE-D3(BJ)": 69.0, "CCSD(T)": 82.2, "ωB97M-V in C-PCM": 77.5}, "energy_without_thermal_terms_by_ωB97M-V_kJ_per_mol": 24.8, "centre": "Si2", "centre's_charge": 0.82, "centre's_neighbours": [{"atoms": "Si2–F3", "group": "F, which leaves", "length_ang": 2.101, "bond_order": 0.23, "charge": -0.55, "hydrogen_bonds_accepted": 1}, {"atoms": "Si2–Si1", "group": "SiH₃", "length_ang": 2.346, "bond_order": 0.98, "charge": 0.36, "angle_from_the_leaving_atom": 84}, {"atoms": "Si2–O7", "group": "OH₂", "length_ang": 1.836, "bond_order": 0.48, "charge": -0.72, "hydrogen_bonds_accepted": 0, "angle_from_the_leaving_atom": 175}, {"atoms": "Si2–H11", "group": "H", "length_ang": 1.472, "bond_order": 0.94, "charge": -0.14, "angle_from_the_leaving_atom": 83}, {"atoms": "Si2–H12", "group": "H", "length_ang": 1.474, "bond_order": 0.94, "charge": -0.15, "angle_from_the_leaving_atom": 85}], "other_changing_bonds": [{"atoms": "F3–H14", "length_ang": 1.155, "bond_order": 0.39}, {"atoms": "O4–H14", "length_ang": 1.193, "bond_order": 0.42}], "other_imaginary_modes_counted_as_real_per_cm": ["16i"]}, {"point": "the products' complex", "molecules": "Si₂H₆O + F⁻ + 2 H₃O⁺ + H₂O", "energy_without_thermal_terms_by_ωB97M-V_kJ_per_mol": 12.1, "centre": "Si2", "centre's_charge": 0.85, "centre's_neighbours": [{"atoms": "Si2–F3", "group": "F, which leaves", "length_ang": 4.806, "bond_order": 0, "charge": -0.6, "hydrogen_bonds_accepted": 2}, {"atoms": "Si2–Si1", "group": "SiH₃", "length_ang": 2.351, "bond_order": 0.97, "charge": 0.35}, {"atoms": "Si2–O7", "group": "OH", "length_ang": 1.683, "bond_order": 0.71, "charge": -0.86, "hydrogen_bonds_accepted": 1}, {"atoms": "Si2–H11", "group": "H", "length_ang": 1.482, "bond_order": 0.94, "charge": -0.14}, {"atoms": "Si2–H12", "group": "H", "length_ang": 1.486, "bond_order": 0.92, "charge": -0.16}]}], "barrier": {"range_over_the_methods_kJ_per_mol": 13.2, "that_range_as_percent_of_ωB97M-V's_barrier": 18, "by_ωB97M-V_it_runs": "from the separate reactants to saddle 1", "its_parts_by_ωB97M-V_kJ_per_mol": {"energy_in_a_vacuum": 26.3, "the_continuum": -1.5, "zero_point_energy": 0.4, "thermal_enthalpy": 0.0, "minus_T_times_entropy": 47.2}, "the_same_rise_by_the_structures'_B3LYP-D4_kJ_per_mol": 75.8}, "rates": [{"celsius": 25, "barrier_by_ωB97M-V_kJ_per_mol": 72.3, "log10_of_the_rate_per_second_with_1_mol_per_L_of_etchant": {"ωB97M-V": 0.1, "PBE0-D3(BJ)": 0.3, "r²SCAN-D4": 0.4, "LC-ωPBE-D3(BJ)": 0.7, "CCSD(T)": -1.6, "ωB97M-V in C-PCM": -0.8}, "log10_of_the_dilute_rate_constant_from_the_separate_reactants_by_ωB97M-V_L_per_mol_s": 0.1}, {"celsius": 80, "barrier_by_ωB97M-V_kJ_per_mol": 81.5, "log10_of_the_rate_per_second_with_1_mol_per_L_of_etchant": {"ωB97M-V": 0.8, "PBE0-D3(BJ)": 1.0, "r²SCAN-D4": 1.0, "LC-ωPBE-D3(BJ)": 1.3, "CCSD(T)": -0.6, "ωB97M-V in C-PCM": 0.0}}, {"celsius": 160, "barrier_by_ωB97M-V_kJ_per_mol": 94.7, "log10_of_the_rate_per_second_with_1_mol_per_L_of_etchant": {"ωB97M-V": 1.5, "PBE0-D3(BJ)": 1.7, "r²SCAN-D4": 1.7, "LC-ωPBE-D3(BJ)": 1.9, "CCSD(T)": 0.3, "ωB97M-V in C-PCM": 0.7}}], "net_reaction": {"about": "That bond's reaction with the neutral reagent, between separate molecules in the continuum with no explicit water, each at 1 mol/L but for water, which is pure. Against eight measured equilibria, ωB97M-V's net reactions are 28 kJ/mol (109%) too favourable for the four in which HF replaces a borate's OH, and 6 (47%) off on average for the rest. Against the NBS tables (Wagman et al., J. Phys. Chem. Ref. Data 11, Suppl. 2, 1982), ωB97M-V in SMD hydrates a lone HF 14 kJ/mol (43%) too weakly, and a water 4 kJ/mol (16%) too strongly, which by itself makes the side with HF too high.", "smiles": "F[SiH2][SiH3] + O >> F + O[SiH2][SiH3]", "free_energy_at_25_C_kJ_per_mol": {"ωB97M-V": 32.1, "PBE0-D3(BJ)": 30.2, "r²SCAN-D4": 33.4, "LC-ωPBE-D3(BJ)": 30.9, "CCSD(T)": 31.8, "ωB97M-V in C-PCM": 29.2}, "energy_without_thermal_terms_by_ωB97M-V_kJ_per_mol": 41.1}, "starts_in_the_search": 10716, "series": ["Si–F, with H or SiH₃ on the centre, in which what changes is the number of SiH₃ groups on the centre", "SiH₂(SiH₃)–F with each etchant"], "structures_ang": {"the separate cluster": ["F 0.768 0.328 -2.106", "Si 0.997 -0.154 -0.556", "Si -1.007 0.138 0.632", "H 2.106 0.674 -0.023", "H 1.417 -1.574 -0.622", "H -2.090 -0.667 0.011", "H -0.794 -0.316 2.031", "H -1.397 1.571 0.634"], "the reactants' complex": ["Si 0.472 -1.839 0.806", "Si -0.728 -0.573 2.384", "F -1.781 -1.653 3.065", "O 0.838 1.444 1.282", "O 1.754 0.152 -2.543", "O -2.264 0.376 -1.258", "O 0.042 1.511 -1.191", "H 1.797 -1.237 0.510", "H -0.303 -1.939 -0.459", "H 0.675 -3.210 1.343", "H -1.612 0.476 1.836", "H 0.076 -0.085 3.526", "H 0.363 1.521 -0.227", "H 1.797 1.316 1.365", "H 0.648 2.263 1.769", "H 1.684 0.301 -3.500", "H 1.640 -0.806 -2.428", "H -2.749 0.569 -2.076", "H -2.182 -0.592 -1.235", "H -0.872 1.048 -1.226", "H 0.707 0.957 -1.741"], "held point 1": ["Si -2.024 -0.350 0.563", "Si -1.342 0.216 2.746", "F -2.516 -0.294 3.779", "O 1.706 -1.570 -0.057", "O 0.834 -0.734 -2.294", "O 1.248 1.149 0.809", "O 0.332 1.721 -1.876", "H -1.182 -1.447 0.024", "H -1.935 0.826 -0.336", "H -3.437 -0.811 0.608", "H -0.107 -0.475 3.182", "H -1.224 1.676 2.970", "H 1.215 -1.111 -1.407", "H 1.511 -0.832 -2.988", "H 2.595 -1.963 -0.068", "H 0.788 2.347 -2.463", "H 0.633 0.276 -2.170", "H 0.925 1.470 -0.054", "H 1.472 0.215 0.637", "H 1.124 -2.239 0.342", "H -0.615 1.930 -1.947"], "intermediate 1": ["Si -2.019 -0.517 0.629", "Si -1.072 0.627 2.448", "F -2.312 0.600 3.579", "O 1.674 -1.709 -0.146", "O 0.880 -0.668 -2.329", "O 0.808 0.752 0.966", "O 0.325 1.723 -1.655", "H -1.225 -1.732 0.304", "H -2.049 0.353 -0.577", "H -3.414 -0.944 0.923", "H -0.015 -0.075 3.207", "H -0.884 2.085 2.300", "H 1.234 -1.129 -1.472", "H 1.580 -0.691 -3.007", "H 2.596 -2.016 -0.125", "H 0.856 2.422 -2.072", "H 0.666 0.320 -2.109", "H 0.658 1.219 0.118", "H 1.188 -0.112 0.703", "H 1.132 -2.467 0.131", "H -0.605 1.959 -1.818"], "saddle 1": ["Si 1.012 1.312 0.469", "Si -0.582 -0.404 0.600", "F 0.209 -0.691 2.525", "O 2.225 -1.848 2.851", "O 0.108 -0.693 -3.106", "O -2.778 1.893 -1.459", "O -1.387 -0.246 -1.043", "H 0.713 2.359 1.481", "H 2.365 0.762 0.748", "H 1.022 1.942 -0.878", "H -1.833 -0.176 1.343", "H -0.151 -1.793 0.364", "H 2.134 -2.780 2.580", "H 1.199 -1.267 2.671", "H 2.923 -1.466 2.287", "H 0.451 -1.602 -3.121", "H 0.898 -0.128 -3.087", "H -2.249 2.692 -1.302", "H -3.528 1.966 -0.846", "H -1.941 0.594 -1.214", "H -0.811 -0.424 -1.864"], "the products' complex": ["Si 1.818 1.755 -0.586", "Si 1.007 0.165 -2.116", "F -2.334 0.891 1.262", "O -0.292 0.315 2.306", "O 0.667 -1.784 1.062", "O -2.508 -0.169 -0.899", "O -0.098 -0.861 -1.367", "H 0.694 2.556 -0.034", "H 2.519 1.077 0.535", "H 2.774 2.669 -1.266", "H 0.249 0.798 -3.221", "H 2.117 -0.642 -2.686", "H -0.439 0.115 3.247", "H 0.086 -0.518 1.874", "H -1.266 0.582 1.825", "H 0.287 -2.635 1.337", "H 1.629 -1.884 1.158", "H -3.081 -0.954 -0.844", "H -1.555 -0.483 -1.130", "H -2.465 0.292 0.060", "H 0.192 -1.284 -0.516"]}, "run_times": ["search by a learned potential (OrbMol-v2) plus a model of solvation, 2 runs (13 to 21 atoms): 310 to 1,497 s each on 16 vCPUs (AMD EPYC).", "convergence of saddles, with the descents to their ends, by B3LYP-D4 in C-PCM water, in PySCF, 2 runs (21 atoms): 404 to 670 s each on 8 vCPUs (AMD EPYC).", "relaxation of the lowest candidates by B3LYP-D4 in C-PCM water, in PySCF, 3 runs (21 atoms): 228 to 293 s each on 8 vCPUs (AMD EPYC).", "vibrations by B3LYP-D4 in C-PCM water, in PySCF, 5 runs (21 atoms): 278 to 389 s each on 16 vCPUs (AMD EPYC, Intel Xeon).", "search by a learned potential (OrbMol-v2) plus a model of solvation, 4 runs (2 to 9 atoms): 10 to 26 s each on 4 vCPUs (AMD EPYC).", "relaxation of the lowest candidates by B3LYP-D4 in C-PCM water, in PySCF, 5 runs (2 to 13 atoms): 12 to 107 s each on 4 vCPUs (AMD EPYC).", "vibrations by B3LYP-D4 in C-PCM water, in PySCF, 5 runs (2 to 13 atoms): 7 to 149 s each on 4 vCPUs (AMD EPYC, Intel Xeon).", "def2-TZVPD single points in PySCF, in four functionals in SMD water, and in ωB97M-V also in C-PCM and a vacuum, 10 runs (2 to 21 atoms): 11 to 346 s each on 4 vCPUs (AMD EPYC)."]}